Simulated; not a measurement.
{"formula": "ScInO3", "space_group": "P6_3/mmc", "property": "band gap", "method": {"name": "HSE06, without phonons or spin–orbit coupling, but for the values that name the coupling", "program": "dft", "known_error": "In our tests on 31 oxides and halides of Zn, Cd, Ga, In, Ge, Sn or Sb, HSE06's gap was nearly always narrower than the measured one, by 0.55 eV on average."}, "caution": "The crystal's structure or ground state is in some doubt; see the notes after the results.", "structure": {"cell": {"a": 3.434, "c": 12.532}, "sites": [["Sc", "2c", "1/3", "2/3", 0.25], ["In", "2a", 0, 0, 0], ["O", "2b", 0, 0, 0.25], ["O", "4f", "1/3", "2/3", 0.0814]], "relaxed_in": "r²SCAN", "starting_structure": "a calculated one from the Alexandria database"}, "values": {"band_gap_eV": 3.93, "gap_type": "direct", "valence_top_at": "Γ", "conduction_bottom_at": "Γ", "least_direct_gap_eV": 3.93, "band_gap_with_spin_orbit_eV": 3.93}, "ground_state": {"method": "r²SCAN", "program": "dft", "energy_above_hull_meV_per_atom": 89, "band_gap_eV": 2.96, "magnetic_order": "none"}, "notes_on_the_results": {"notes": ["Spin–orbit coupling doesn't change the gap in r²SCAN on this structure, and so is taken not to change HSE06's.", "The remaining notes are on the crystal's structure and ground state.", "Another structure of this formula, one from OQMD in space group R-3, lies 52 meV per atom below the crystal."]}, "run_times": {"this_property": ["HSE06 single point with band energies (10 atoms, 98 k-points, bands at 5 k-points): 19 s on 16 vCPUs (AMD EPYC).", "r²SCAN+SOC single point with band energies (10 atoms, 98 k-points, with a search for the band edges over many further k-points): 5 s on 16 vCPUs (AMD EPYC).", "Together these used 6.4 vCPU-minutes.", "Of these, the runs added for a study of the band edges with spin–orbit coupling (methods run: r²SCAN+SOC) used 80 vCPU-seconds.", "A calculation may also rest on runs that weren't added for it."]}}